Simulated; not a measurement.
{"formula": "ZrPtGa", "space_group": "P-62m", "property": "Bader charges", "method": {"name": "r²SCAN, with Bader's analysis of the density", "program": "our DFT code", "known_error": "In our tests on over 100 crystals, our DFT code's and VASP's mean charges of an element differed by 0.01 e in the median, and by about 0.3 e at most, in perchlorates, where our DFT code's match a calculation with all the electrons."}, "notes": ["Sites are numbered by element in the order of the structure's list, and are given only where an element's atoms differ by 0.05 e or more.", "A Bader charge is not an oxidation state: in a salt it's usually smaller, and in an alloy it also counts how the atoms share the space.", "Our own script averages the atoms' charges, and gives any maximum of the density on a bond between two like atoms of a non-metal or metalloid to those atoms.", "Electrons between the atoms, as in an electride, count as an atom's unless the density has a maximum there.", "The values leave out spin–orbit coupling.", "The remaining notes are on the crystal's structure and ground state.", "A real form can lie above another if it is made at high pressure or temperature. DFT can also misrank two forms, as r²SCAN puts rutile above anatase, and hcp Co above bcc."], "structure": {"cell": {"a": 7.128, "c": 3.599}, "sites": [["Zr", "3f", 0.3964, 0, 0], ["Pt", "1a", 0, 0, 0], ["Pt", "2d", "1/3", "2/3", 0.5], ["Ga", "3g", 0.7358, 0, 0.5]], "relaxed_in": "r²SCAN", "starting_structure": "a calculated one from the Materials Project"}, "values": {"mean_charges_e": {"Zr": 1.77, "Pt": -1.91, "Ga": 0.13}, "charges_of_unlike_sites_e": {"Pt1": -1.7, "Pt2": -2.01}, "mean_basin_volumes_Å3": {"Zr": 13.6, "Pt": 24.2, "Ga": 15.1}}, "ground_state": {"method": "r²SCAN", "program": "our DFT code", "energy_above_hull_meV_per_atom": 9, "magnetic_order": "none"}, "notes_on_the_results": {"notes": ["The remaining notes are on the crystal's structure and ground state.", "The crystal lies 9 meV per atom above another structure of this formula, one from the Materials Project in space group P-62c."]}, "run_times": {"this_property": ["Our DFT code, r²SCAN single point with Bader charges (9 atoms, 686 k-points): 35 s on 4 vCPUs (AMD EPYC)."]}}